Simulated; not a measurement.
{"formula": "Sr2GaNbO6", "space_group": "I4/m", "property": "lattice thermal conductivity", "of": {"temperature_K": 300}, "method": {"name": "the phonons' Boltzmann equation with three-phonon, four-phonon and isotope scattering, and wave-like tunnelling between branches, on forces from r²SCAN", "program": "The DFT code, phono3py 4.13 and FourPhonon 1.3, with our own scripts for the force constants", "known_error": "In our test of r²SCAN near 300 K on 7 crystals with such strongly damped phonons, it was typically a factor of 1.4 from the measured value, and mostly too low. Our tests had no runs at half the displacements."}, "notes": ["The crystal is taken as perfectly ordered, and any mixing of its elements on one kind of site, as in a solid solution, would usually lower the conductivity, and greatly if their masses differ widely.", "The conductivity is a mean over directions, for the perfect lattice as it is at 0 K, whether or not that survives to this temperature.", "The force constants were fitted to the forces in 128 randomly displaced supercells, with Born charges found by perturbation theory with r²SCAN.", "The strongest bonds set the cubic forces' share, which says little of a loosely held atom.", "The carriers' medians are weighted by the heat that each mode carries, and that of the free path needn't be the product of the other two. These medians follow whichever modes still carry the heat, so more scattering can raise them.", "Branches are counted from the lowest at each wavevector.", "The phonons' mesh has 810 wavevectors, and a listed mode's share of the heat is that of all its equivalent wavevectors together. The modes nearest Γ also stand for the longer waves that the mesh misses, so their shares, and those of the lowest frequencies, depend on the mesh.", "Tunnelling between branches is in the conductivity, and is left out of the shares of the heat and of the medians.", "The grains' walls are taken to scatter every phonon. The values by axis within one grain have the bulk crystal's tunnelling.", "An element's sites are numbered in the order in which the structure lists them.", "Wavevectors q are in the reciprocal axes of the conventional cell.", "The remaining notes are on the crystal's structure and ground state.", "In a wide-gap oxide of Ti, V, Nb, Ta, Mo or W, the gap in r²SCAN is typically 0 to 15% below the measured edge of absorption, by our tests."], "caution": "Some of these results are doubtful; see the notes after them.", "structure": {"cell": {"a": 5.562, "c": 7.929}, "sites": [["Sr", "4d", 0, 0.5, 0.25], ["Ga", "2a", 0, 0, 0], ["Nb", "2b", 0, 0, 0.5], ["O", "4e", 0, 0, 0.2501], ["O", "8h", 0.2218, 0.2779, 0]], "relaxed_in": "r²SCAN", "starting_structure": "a calculated one from the Materials Cloud three-dimensional crystals database, as copied in the data set Massive Atomic Diversity"}, "values": {"conductivity_W_per_m_K": 3.4, "conductivity_by_axis_W_per_m_K": {"a": 3.1, "b": 3.1, "c": 3.9}, "isotopically_pure_conductivity_W_per_m_K": 3.4, "conductivity_in_100_nm_grains_W_per_m_K": 3.2, "conductivity_by_axis_within_one_100_nm_grain_W_per_m_K": {"a": 3.0, "b": 3.0, "c": 3.6}, "frequency_below_which_heat_is_carried_in_100_nm_grains_cm-1": {"50%": 177, "90%": 384}, "percent_of_heat_by_the_lowest_three_branches_in_100_nm_grains": 28, "lattice_thermal_diffusivity_mm2_per_s": 1.2, "isochoric_heat_capacity_MJ_per_m3_K": 2.71, "heat_carriers": {"median_free_path_nm": 2.1, "median_speed_km_per_s": 2.8, "median_lifetime_ps": 0.75, "percent_of_heat_capacity_that_carries_half_the_heat": 12}, "frequency_below_which_heat_is_carried_cm-1": {"50%": 170, "90%": 381}, "percent_of_heat_by_frequency_cm-1": {"0 to 50": 9, "50 to 100": 24, "100 to 150": 9, "150 to 200": 20, "200 to 250": 12, "250 to 300": 6, "300 to 350": 6, "350 to 400": 6, "400 to 450": 2, "over 450": 5}, "percent_of_heat_by_branch": {"1": 10, "2": 16, "3": 4, "4": 6, "5": 3, "6": 1, "7 to 30": 60}, "modes_that_carry_the_most_heat": [{"branch": 2, "at": "q = (1/9, 1/9, 1/5)", "equivalent_wavevectors": 8, "frequency_cm-1": 50, "speed_km_per_s": 3.6, "lifetime_ps": 6.3, "percent_of_heat": 1.6}, {"branch": 2, "at": "q = (1/9, 0, 1/5)", "equivalent_wavevectors": 8, "frequency_cm-1": 41, "speed_km_per_s": 3.6, "lifetime_ps": 5.2, "percent_of_heat": 1.5}, {"branch": 4, "at": "q = (1/9, 0, 0)", "equivalent_wavevectors": 4, "frequency_cm-1": 47, "speed_km_per_s": 6.9, "lifetime_ps": 2.8, "percent_of_heat": 1.4}, {"branch": 2, "at": "q = (1/9, 0, 0)", "equivalent_wavevectors": 4, "frequency_cm-1": 26, "speed_km_per_s": 3.7, "lifetime_ps": 9.3, "percent_of_heat": 1.4}, {"branch": 2, "at": "q = (1/9, 1/9, 0)", "equivalent_wavevectors": 4, "frequency_cm-1": 38, "speed_km_per_s": 3.8, "lifetime_ps": 8.6, "percent_of_heat": 1.2}, {"branch": 3, "at": "q = (0, 0, 1/5)", "equivalent_wavevectors": 2, "frequency_cm-1": 59, "speed_km_per_s": 6.6, "lifetime_ps": 3.6, "percent_of_heat": 1.1}, {"branch": 1, "at": "q = (0, 0, 1/5)", "equivalent_wavevectors": 2, "frequency_cm-1": 32, "speed_km_per_s": 3.9, "lifetime_ps": 8.7, "percent_of_heat": 1.0}, {"branch": 2, "at": "q = (0, 0, 1/5)", "equivalent_wavevectors": 2, "frequency_cm-1": 32, "speed_km_per_s": 3.9, "lifetime_ps": 8.7, "percent_of_heat": 1.0}], "heat_capacity_weighted_anharmonic_linewidth_percent_of_frequency": 4.3, "cubic_forces_at_classical_thermal_displacements_percent_of_harmonic": 13, "four_phonon_percent_of_heat_carrying_phonons_scattering": 14, "tunnelling_percent_of_conductivity": 20}, "ground_state": {"method": "r²SCAN", "program": "dft", "energy_above_hull_meV_per_atom": 0, "magnetic_order": "none"}, "notes_on_the_results": {"notes": ["Each supercell was also run at half its displacements. The harmonic constants were fitted to the combination of both sets of forces in which the quartic ones cancel.", "The conductivity would be 19% higher without four-phonon scattering, and 5% lower in the relaxation-time approximation.", "Our own correction for the longest sound waves, which phono3py's mesh samples poorly, gives 4% of the conductivity.", "Tunnelling isn't calculated again for the mean values without four-phonon scattering, with one isotope of each element and in grains, but is held at 0.66 W/(m K).", "By the fitted force constants, the lowest optical mode at Γ is 21 cm⁻¹, with 98% of its kinetic energy on O (52% on O1 and 46% on O2); and the lowest mode of the waves that double the cell, at q = (1/2, 1/2, 0), is 47 cm⁻¹, with 78% of its kinetic energy on O (39% on O1 and 39% on O2) and 22% on Sr. Under 40 cm⁻¹ the fit can be off by tens of cm⁻¹, and can hide a weak instability.", "At 300 K its phonons are strongly damped. Heat then also shifts their frequencies, which is left out, and can change the value by a third or more.", "In its harmonic spectrum, by frozen waves, a mode at Γ or on the zone's boundary is too soft, beside the calculation's noise, to be sure of its frequency or that it's real."]}, "run_times": {"this_property": ["Drawing of randomly displaced supercells: 2 s on 4 vCPUs (AMD EPYC).", "r²SCAN single point, 246 runs: from 9 s (30 atoms, 9 k-points) to 36 s (50 atoms, 6 k-points) on 4 vCPUs, summing to 76 min.", "r²SCAN single point, 14 runs (50 atoms): from 7 s (9 k-points) to 11 s (12 k-points) on 16 vCPUs (AMD EPYC), summing to 2.1 min.", "r²SCAN DFPT permittivity and Born charges with their ground state (10 atoms, 4×4×4 k-mesh, further k-points of its own for the field's response): 17 s on 4 vCPUs (AMD EPYC).", "phono3py and FourPhonon, phonon Boltzmann transport with three-phonon scattering and randomly sampled four-phonon processes, after a fit of force constants to given forces (10 atoms, 810 three-phonon q-points): 4.9 min on 16 vCPUs (Intel Xeon).", "Together these used 7.0 vCPU-hours."]}}